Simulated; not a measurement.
{"formula": "La2Co4AlGe3", "space_group": "P-4m2", "property": "magnetic moments under pressure", "method": {"name": "r²SCAN, from cells of slightly less and more volume with the shape and atoms relaxed, at 0 K", "program": "dft", "known_error": "In our tests of r²SCAN on three strongly magnetic metals, the net moment's fall with pressure was within 12% of the measured one in two of them, but three times too small in YFe₂, and in 29 crystals whose d ln m/d ln V was 1 or more, another meta-GGA found no magnetic order in half, and typically differed by a factor of two in the rest."}, "notes": ["The remaining notes are on the crystal's structure and ground state.", "r²SCAN puts the magnetic metals Cr, Fe and Co too low in energy beside many of their compounds, so one that has been made can seem unstable, most of all where that element is among its competing phases.", "r²SCAN can give a metal moments that are too large, or that the real one lacks, and can choose the wrong order."], "caution": "The crystal's structure or ground state is in some doubt; see the notes after the results.", "values": {"log_moment_slope_with_log_volume": 3.77, "hydrostatic_bulk_modulus_GPa": 82.7}, "structure": {"cell": {"a": 4.131, "c": 10.119}, "sites": [["La", "2g", 0, 0.5, 0.2514], ["Co", "1a", 0, 0, 0], ["Co", "1b", 0.5, 0.5, 0], ["Co", "2g", 0, 0.5, 0.6304], ["Al", "1c", 0.5, 0.5, 0.5], ["Ge", "1d", 0, 0, 0.5], ["Ge", "2g", 0, 0.5, 0.8742]], "relaxed_in": "r²SCAN", "starting_structure": "a guess, made by putting other elements into a known structure and scaling its cell"}, "ground_state": {"method": "r²SCAN", "program": "dft", "energy_above_hull_meV_per_atom": 131, "magnetic_order": "antiferromagnetic"}, "notes_on_the_results": {"notes": ["With 2% less and more volume (steps of 0.02 in ln V), and the shape and atoms relaxed, in the same magnetic order, the pressure changes by +1.88 and −1.43 GPa, which is a bulk modulus of 82.7 GPa. Each 1% of volume changes a by 0.31% and c by 0.38%.", "The integral of the spin density's size, which is 0.61 μB per atom, changes by −7.53% when squeezed and by +7.57% when stretched, so d ln m/d ln V is 3.77.", "The remaining notes are on the crystal's structure and ground state.", "In its magnetic order, a distortion strains the crystal by up to 0.5% and shifts atoms by up to 0.02 Å, which is averaged out in the structure that is given."]}, "run_times": {"this_property": ["r²SCAN relaxation in a fixed cell, 9 runs (20 atoms, 280 k-points, spin-polarised): from 3.0 min to 8.4 min (both of those: 4 steps) on 16 vCPUs, summing to 49 min."]}}